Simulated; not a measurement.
{"formula": "MnUO4", "space_group": "Imma", "property": "electric field gradients and quadrupole couplings", "method": {"name": "r²SCAN+U (U = 1.7 eV on Mn and 1 eV on uranium)", "program": "dft", "known_error": "In our tests on 74 crystals, none a known magnet or with a U, 83 quadrupole couplings lay typically 10% from the measured ones, but small ones can be far off, and in four salts with nearly degenerate d orbitals Fe's Mössbauer splittings were mostly 1.6 to 3 times too large."}, "notes": ["The gradients are for atoms at rest. Vzz is the tensor's principal value of largest size. A coupling is the size of eQVzz/h, for the isotope's tabulated quadrupole moment Q (Stone, IAEA, INDC(NDS)-0833, 2021). A site's number counts its element's sites in the structure's order.", "Spin–orbit coupling is left out, which can move the gradients at and beside U. In our tests it moved some heavy elements' by next to nothing, and Bi's in Bi₂Se₃ by over half.", "The gradients are those of the magnetic state, whose order, uneven filling of the orbitals or slight distortion can give a site a gradient or an asymmetry that the structure's symmetry forbids. Where it makes a site's atoms differ, the largest is given. An NQR line leaves out the hyperfine field of that order, which would split it.", "The remaining notes are on the crystal's structure and ground state.", "In our tests on oxides of divalent Mn or Ni, the gap in r²SCAN with a U was mostly too narrow, by up to 1.8 eV.", "With spin–orbit coupling a gap in r²SCAN+U is usually too narrow, so it needn't be nearer the real one than the gap without.", "r²SCAN+U can choose the wrong magnetic order, or give one to a crystal that really has none."], "caution": "Some of these results are doubtful; see the notes after them.", "structure": {"cell": {"a": 6.649, "b": 7.007, "c": 6.726}, "sites": [["Mn", "4a", 0, 0, 0], ["U", "4e", 0, 0.25, 0.4823], ["O", "8h", 0, 0.0137, 0.6907], ["O", "8i", 0.2063, 0.25, 0.0188]], "relaxed_in": "r²SCAN+U (U = 1.7 eV on Mn and 1 eV on uranium)", "starting_structure": "a measured one from the Crystallography Open Database"}, "values": {"sites": {"Mn": {"Vzz_1e21_V_per_m2": -4.44, "asymmetry": 0.77, "Vzz_axis": "along c (towards a neighbouring O)", "isotope": "55Mn", "quadrupole_coupling_size_MHz": 35.4, "highest_NQR_line_MHz": 9.73}, "U": {"Vzz_1e21_V_per_m2": null}, "O1": {"Vzz_1e21_V_per_m2": -4.13, "asymmetry": 0.54, "isotope": "17O", "quadrupole_coupling_size_MHz": 2.56, "highest_NQR_line_MHz": 0.73}, "O2": {"Vzz_1e21_V_per_m2": -2.4, "asymmetry": 0.99, "isotope": "17O", "quadrupole_coupling_size_MHz": 1.49, "highest_NQR_line_MHz": 0.394}}}, "ground_state": {"method": "r²SCAN+U", "program": "dft", "energy_above_hull_meV_per_atom": 17, "magnetic_order": "ferromagnetic"}, "notes_on_the_results": {"notes": ["In 10²¹ V/m², Vzz comes out as −73.0 (asymmetry 0.59) at U. That isn't given as a value, since the f shell may be partly filled, and this calculation can't be relied on for which of its orbitals are filled.", "By Löwdin's projections, Mn's d orbitals hold 5.17 electrons, and dxy + dx²−y² − (dxz + dyz)/2 − dz² is −0.01, with z along the axis of Vzz. These counts move charge from anions to cations, so they compare only between sites with like neighbours, and to about 0.03 electron. A positive imbalance makes Vzz more positive, but uneven p orbitals, which aren't counted, often outweigh it.", "Where the asymmetry is near 1, Vzz's sign and axis say little."]}, "run_times": {"this_property": ["r²SCAN+U single point with electric field gradients (12 atoms, 256 k-points, spin-polarised): 44 s on 4 vCPUs (AMD EPYC).", "r²SCAN+U single point (12 atoms, 256 k-points, spin-polarised): 54 s on 4 vCPUs (AMD EPYC).", "Together these used 6.5 vCPU-minutes."]}}